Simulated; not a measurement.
{"formula": "VFeRhIr", "space_group": "I-4m2", "property": "magnetic moments under pressure", "method": {"name": "r²SCAN, from cells of slightly less and more volume with the shape and atoms relaxed, at 0 K", "program": "dft", "known_error": "In our tests of r²SCAN on three strongly magnetic metals, the net moment's fall with pressure was within 12% of the measured one in two of them, but three times too small in YFe₂, and in 29 crystals whose d ln m/d ln V was 1 or more, another meta-GGA found no magnetic order in half, and typically differed by a factor of two in the rest."}, "notes": ["The values leave out spin–orbit coupling.", "The remaining notes are on the crystal's structure and ground state.", "r²SCAN puts the magnetic metals Cr, Fe and Co too low in energy beside many of their compounds, so one that has been made can seem unstable, most of all where that element is among its competing phases.", "r²SCAN can give a metal moments that are too large, or that the real one lacks, and can choose the wrong order."], "values": {"log_moment_slope_with_log_volume": 1.17, "hydrostatic_bulk_modulus_GPa": 240}, "structure": {"cell": {"a": 3.886, "c": 7.083}, "sites": [["V", "2a", 0, 0, 0], ["Fe", "2b", 0, 0, 0.5], ["Rh", "2c", 0, 0.5, 0.25], ["Ir", "2d", 0, 0.5, 0.75]], "relaxed_in": "r²SCAN", "starting_structure": "a calculated one from the Alexandria database"}, "ground_state": {"method": "r²SCAN", "program": "dft", "energy_above_hull_meV_per_atom": 47, "magnetic_order": "antiferromagnetic"}, "notes_on_the_results": {"notes": ["With 2% less and more volume (steps of 0.02 in ln V), and the shape and atoms relaxed, in the same magnetic order, the pressure changes by +5.03 and −4.58 GPa, which is a bulk modulus of 240 GPa. Each 1% of volume changes a by 0.38% and c by 0.23%.", "The integral of the spin density's size, which is 1.15 μB per atom, changes by −2.34% when squeezed and by +2.32% when stretched, so d ln m/d ln V is 1.17."]}, "run_times": {"this_property": ["r²SCAN relaxation in a fixed cell, 5 runs (8 atoms, 810 k-points, spin-polarised, 1 step): 19 to 29 s each on 16 vCPUs (Intel Xeon), summing to 1.9 min."]}}